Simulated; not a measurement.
{"series": "Core levels of the products of the adsorption of the carboxylic acids, RCOOH, on bare TiN(100)", "what_changes": "the group R", "about": "These values are gathered from the members' own records, and the series may have further members that aren't given here. A pair of members is compared in the methods that have both. The methods disagree on it if two put it in opposite orders, each by more than any stated margin, and it's otherwise too close to tell if one is within that margin. Signs are counted likewise. A percentage is null where the mean size is within the margin. Agreement between methods doesn't show that they're right.", "quantities": [{"quantity": "O 1s binding energy from the Fermi level, in eV", "methods_and_checks": ["Plane-wave PAW DFT in VASP 6.6.1, as the difference of total energies with and without a core hole, corrected on a surface for the hole's periodic images. Each functional takes the same structure, which r²SCAN+rVV10 in our DFT code relaxed, mostly from a learned potential's proposal. Each element's binding energies are tied to one measured line, so the functionals' agreement on their size shows little, and it's their changes between members that test them. The runs have a frozen core, and on our test molecules r²SCAN's 2p shifts of Al, Si, P and S were on average 6 to 7% larger than all-electron PySCF's, by up to 0.6 eV, and some metals' were off by as large a share or more. A small shift whose initial- and final-state parts nearly cancel can be off by a larger one. A member with unlike atoms of an element gives the sort that its note names. Unless the quantity names an element, that atom can be of another element from one member to the next, as the one that binds comes first. Outside metals each face has its own zero, its vacuum level, so a change of binding energy between faces includes that of their potentials, and spectra wouldn't show it as it stands. Members can differ in their site and coverage, and their own records have the known errors."], "members": [{"member": "HCOOH", "note": "1s of O in CHO2, bonded to C, and to Ti of the surface; its sort is unchecked against measurements", "r²SCAN": 532.24, "RPBE": 532.07, "PBEsol": 532.18}, {"member": "EtCOOH", "note": "1s of O in C3H5O2, bonded to C, and to Ti of the surface; its sort is unchecked against measurements", "r²SCAN": 532.04, "RPBE": 531.87, "PBEsol": 531.97}, {"member": "tBuCOOH", "note": "1s of O in C5H9O2, bonded to C, and to Ti of the surface; its sort is unchecked against measurements", "r²SCAN": 532.02, "RPBE": 531.84, "PBEsol": 531.96}, {"member": "CF3COOH", "note": "1s of O in C2F3O2, bonded to C, and to Ti of the surface; its sort is unchecked against measurements", "r²SCAN": 532.31, "RPBE": 532.13, "PBEsol": 532.26}], "agreement": {"margin": 0.1, "all methods": {"on_each_member's_sign": {"agree": 4, "disagree": 0}, "on_each_pair's_order": {"agree": 4, "disagree": 0, "too_close_to_tell": 2}}, "RPBE against r²SCAN": {"on_each_member's_sign": {"agree": 4, "disagree": 0}, "on_each_pair's_order": {"agree": 4, "disagree": 0, "too_close_to_tell": 2}, "mean_difference": -0.175, "mean_absolute_difference_as_percent_of_the_mean_size": 0.0, "mean_absolute_difference_in_changes_between_members_as_percent_of_their_mean_size": 3.7}, "PBEsol against r²SCAN": {"on_each_member's_sign": {"agree": 4, "disagree": 0}, "on_each_pair's_order": {"agree": 4, "disagree": 0, "too_close_to_tell": 2}, "mean_difference": -0.06, "mean_absolute_difference_as_percent_of_the_mean_size": 0.0, "mean_absolute_difference_in_changes_between_members_as_percent_of_their_mean_size": 5.6}}}, {"quantity": "shift of the named atom's line from the free molecule's, in eV", "methods_and_checks": ["Plane-wave PAW DFT in VASP 6.6.1, as the difference of total energies with and without a core hole, corrected on a surface for the hole's periodic images. Each functional takes the same structure, which r²SCAN+rVV10 in our DFT code relaxed, mostly from a learned potential's proposal. Each element's binding energies are tied to one measured line, so the functionals' agreement on their size shows little, and it's their changes between members that test them. The runs have a frozen core, and on our test molecules r²SCAN's 2p shifts of Al, Si, P and S were on average 6 to 7% larger than all-electron PySCF's, by up to 0.6 eV, and some metals' were off by as large a share or more. A small shift whose initial- and final-state parts nearly cancel can be off by a larger one. A member with unlike atoms of an element gives the sort that its note names. Unless the quantity names an element, that atom can be of another element from one member to the next, as the one that binds comes first. Outside metals each face has its own zero, its vacuum level, so a change of binding energy between faces includes that of their potentials, and spectra wouldn't show it as it stands. Members can differ in their site and coverage, and their own records have the known errors."], "members": [{"member": "HCOOH", "note": "1s of O in CHO2, bonded to C, and to Ti of the surface; counted from free HCOOH's O bonded to C; its sort is unchecked against measurements", "r²SCAN": -3.94, "RPBE": -4.1, "PBEsol": -3.87}, {"member": "EtCOOH", "note": "1s of O in C3H5O2, bonded to C, and to Ti of the surface; counted from free EtCOOH's O bonded to C; its sort is unchecked against measurements", "r²SCAN": -3.31, "RPBE": -3.45, "PBEsol": -3.25}, {"member": "tBuCOOH", "note": "1s of O in C5H9O2, bonded to C, and to Ti of the surface; counted from free tBuCOOH's O bonded to C; its sort is unchecked against measurements", "r²SCAN": -3.11, "RPBE": -3.25, "PBEsol": -3.05}, {"member": "CF3COOH", "note": "1s of O in C2F3O2, bonded to C, and to Ti of the surface; counted from free CF3COOH's O bonded to C; its sort is unchecked against measurements", "r²SCAN": -4.44, "RPBE": -4.52, "PBEsol": -4.32}], "agreement": {"margin": 0.1, "all methods": {"on_each_member's_sign": {"agree": 4, "disagree": 0}, "on_each_pair's_order": {"agree": 6, "disagree": 0}}, "RPBE against r²SCAN": {"on_each_member's_sign": {"agree": 4, "disagree": 0}, "on_each_pair's_order": {"agree": 6, "disagree": 0}, "mean_difference": -0.13, "mean_absolute_difference_as_percent_of_the_mean_size": 3.5, "mean_absolute_difference_in_changes_between_members_as_percent_of_their_mean_size": 5.2}, "PBEsol against r²SCAN": {"on_each_member's_sign": {"agree": 4, "disagree": 0}, "on_each_pair's_order": {"agree": 6, "disagree": 0}, "mean_difference": 0.0775, "mean_absolute_difference_as_percent_of_the_mean_size": 2.1, "mean_absolute_difference_in_changes_between_members_as_percent_of_their_mean_size": 4.1}}}, {"quantity": "C 1s binding energy from the Fermi level, in eV", "methods_and_checks": ["Plane-wave PAW DFT in VASP 6.6.1, as the difference of total energies with and without a core hole, corrected on a surface for the hole's periodic images. Each functional takes the same structure, which r²SCAN+rVV10 in our DFT code relaxed, mostly from a learned potential's proposal. Each element's binding energies are tied to one measured line, so the functionals' agreement on their size shows little, and it's their changes between members that test them. The runs have a frozen core, and on our test molecules r²SCAN's 2p shifts of Al, Si, P and S were on average 6 to 7% larger than all-electron PySCF's, by up to 0.6 eV, and some metals' were off by as large a share or more. A small shift whose initial- and final-state parts nearly cancel can be off by a larger one. A member with unlike atoms of an element gives the sort that its note names. Unless the quantity names an element, that atom can be of another element from one member to the next, as the one that binds comes first. Outside metals each face has its own zero, its vacuum level, so a change of binding energy between faces includes that of their potentials, and spectra wouldn't show it as it stands. Members can differ in their site and coverage, and their own records have the known errors."], "members": [{"member": "HCOOH", "note": "1s of C in CHO2, bonded to H and 2 O; its sort is unchecked against measurements", "r²SCAN": 287.52, "RPBE": 287.3, "PBEsol": 287.39}, {"member": "EtCOOH", "note": "1s of C in C3H5O2, bonded to 2 O and C; its sort is unchecked against measurements", "r²SCAN": 287.6, "RPBE": 287.35, "PBEsol": 287.49}, {"member": "tBuCOOH", "note": "1s of C in C5H9O2, bonded to 2 O and C; its sort is unchecked against measurements", "r²SCAN": 287.47, "RPBE": 287.24, "PBEsol": 287.36}, {"member": "CF3COOH", "note": "1s of C in C2F3O2, bonded to 2 O and C; its sort is unchecked against measurements", "r²SCAN": 287.67, "RPBE": 287.45, "PBEsol": 287.58}], "agreement": {"margin": 0.1, "all methods": {"on_each_member's_sign": {"agree": 4, "disagree": 0}, "on_each_pair's_order": {"agree": 3, "disagree": 0, "too_close_to_tell": 3}}, "RPBE against r²SCAN": {"on_each_member's_sign": {"agree": 4, "disagree": 0}, "on_each_pair's_order": {"agree": 3, "disagree": 0, "too_close_to_tell": 3}, "mean_difference": -0.23, "mean_absolute_difference_as_percent_of_the_mean_size": 0.1, "mean_absolute_difference_in_changes_between_members_as_percent_of_their_mean_size": 14.7}, "PBEsol against r²SCAN": {"on_each_member's_sign": {"agree": 4, "disagree": 0}, "on_each_pair's_order": {"agree": 3, "disagree": 0, "too_close_to_tell": 3}, "mean_difference": -0.11, "mean_absolute_difference_as_percent_of_the_mean_size": 0.0, "mean_absolute_difference_in_changes_between_members_as_percent_of_their_mean_size": 17.6}}}, {"quantity": "shift from the substrate's own line, of a surface atom that the species has changed, in eV", "methods_and_checks": ["Plane-wave PAW DFT in VASP 6.6.1, as the difference of total energies with and without a core hole, corrected on a surface for the hole's periodic images. Each functional takes the same structure, which r²SCAN+rVV10 in our DFT code relaxed, mostly from a learned potential's proposal. Each element's binding energies are tied to one measured line, so the functionals' agreement on their size shows little, and it's their changes between members that test them. The runs have a frozen core, and on our test molecules r²SCAN's 2p shifts of Al, Si, P and S were on average 6 to 7% larger than all-electron PySCF's, by up to 0.6 eV, and some metals' were off by as large a share or more. A small shift whose initial- and final-state parts nearly cancel can be off by a larger one. A member with unlike atoms of an element gives the sort that its note names. Unless the quantity names an element, that atom can be of another element from one member to the next, as the one that binds comes first. Outside metals each face has its own zero, its vacuum level, so a change of binding energy between faces includes that of their potentials, and spectra wouldn't show it as it stands. Members can differ in their site and coverage, and their own records have the known errors."], "members": [{"member": "HCOOH", "note": "2p3/2 of surface Ti bonded to 5 N, and to O of the species; its sort is unchecked against measurements", "r²SCAN": 0.25, "RPBE": 0.21, "PBEsol": 0.2}, {"member": "EtCOOH", "note": "2p3/2 of surface Ti bonded to 5 N, and to O of the species; its sort is unchecked against measurements", "r²SCAN": 0.41, "RPBE": 0.34, "PBEsol": 0.33}, {"member": "tBuCOOH", "note": "2p3/2 of surface Ti bonded to 5 N, and to O of the species; its sort is unchecked against measurements", "r²SCAN": 0.41, "RPBE": 0.35, "PBEsol": 0.34}, {"member": "CF3COOH", "note": "2p3/2 of surface Ti bonded to 5 N, and to O of the species; its sort is unchecked against measurements", "r²SCAN": 0.22, "RPBE": 0.18, "PBEsol": 0.18}], "agreement": {"margin": 0.1, "all methods": {"on_each_member's_sign": {"agree": 4, "disagree": 0}, "on_each_pair's_order": {"agree": 4, "disagree": 0, "too_close_to_tell": 2}}, "RPBE against r²SCAN": {"on_each_member's_sign": {"agree": 4, "disagree": 0}, "on_each_pair's_order": {"agree": 4, "disagree": 0, "too_close_to_tell": 2}, "mean_difference": -0.0525, "mean_absolute_difference_as_percent_of_the_mean_size": 16.3, "mean_absolute_difference_in_changes_between_members_as_percent_of_their_mean_size": 15.1}, "PBEsol against r²SCAN": {"on_each_member's_sign": {"agree": 4, "disagree": 0}, "on_each_pair's_order": {"agree": 4, "disagree": 0, "too_close_to_tell": 2}, "mean_difference": -0.06, "mean_absolute_difference_as_percent_of_the_mean_size": 18.6, "mean_absolute_difference_in_changes_between_members_as_percent_of_their_mean_size": 19.2}}}]}